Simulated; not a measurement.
{"material": "amorphous SiO₂/largely crystalline HfO₂ with an oxide layer of 75% Sc and 25% Bi", "family": "dipole layers between amorphous silica and largely crystalline hafnia", "design": {"dopant": "Bi", "codopant": "Sc", "share": 75}, "added_cations_1e14_per_cm2": {"Bi": 1.81, "Sc": 5.44}, "method": "Learned potentials made this structure. NEP89 quenched the two films, and PET-MAD relaxed them, and then, with every mass set to 25 u, melted the middle of the stack at 5000 K, held it at 3200 K for 4.5 ps, cooled it to 1400 K in 9 ps and then to 100 K, and relaxed it. r²SCAN at 500 eV (PAW, Γ point, dipole correction) then relaxed it for up to 12 steps, towards 0.12 eV/Å. Atoms tagged 0 stayed where the potentials put them, and those tagged 2 moved as one body. The undoped stacks' and crystalline oxides' values were calculated beforehand in the DFT code, with the same PAW files. A threshold shift is the vacuum step of a blank, which is the same stack with a layer of HfO₂, less this stack's.", "check_against_measurements": "This method missed its check: for six elements, differences between mean shifts were 0.32 V off, where 0.25 was allowed and predicting no change gives 0.44. That supports a large change's direction, and not its size. The other quantities are unchecked. No measured shift was compared for Bi. Measured with Sc alone, in other stacks: −0.05 V for a whole film of its oxide, with fixed charge taken out (Adachi et al., ECS Transactions 11(4), 157, 2007).", "limits": "There is no silicon channel, gate metal or fixed charge, and the layer was put at the interface by hand. The potentials have no explicit long-range electrostatics. PET-MAD's energies favour large dipoles more than r²SCAN's do, so it probably exaggerates differences between layers. The slab's free faces can set its gap. The melt's height is fixed by an assumed volume for each oxide, which the added thickness mostly repeats.", "note": "This is one small glass. Its step scatters from glass to glass by 0.6 to 1.2 V, depending on the layer, so only the mean of many is a prediction. A state's shares are as the DFT code divides it among the atoms, and another division would give other shares.", "zero_of_the_shifts": "The blank only adds HfO₂ to HfO₂, which should shift nothing, yet its vacuum step lies 0.26 ± 0.05 V from that of the stack with no layer, for an unknown cause. So the zero of these shifts is unsure by about that much, and those from the blank were mostly more negative than the measured ones.", "threshold_shift_of_all_cells_V": {"mean": -0.292, "standard_error": 0.066, "cells": 126, "mean_from_the_stack_with_no_layer": -0.022}, "r2SCAN": {"vacuum_step_hafnia_less_silica_eV": -0.766, "slab_gap_eV": 2.899, "highest_filled_state_shares": {"Si": 0.0, "O": 0.95, "Hf": 0.05, "Sc": 0.0, "Bi": 0.0}, "lowest_empty_state_shares": {"Si": 0.02, "O": 0.38, "Hf": 0.01, "Sc": 0.04, "Bi": 0.55}, "threshold_shift_V": -1.013, "largest_force_left_eV_per_angstrom": 0.06, "dopants": {"Bi": {"effective_coordination_number": 2.9, "oxygen_bond_angstrom": 2.121, "share_of_its_oxygens_on_Si": 0.67, "share_of_its_oxygens_on_Hf": 0.33}, "Sc": {"effective_coordination_number": 4.95, "oxygen_bond_angstrom": 2.052, "share_of_its_oxygens_on_Si": 0.36, "share_of_its_oxygens_on_Hf": 0.72}}, "Si_O_Si_bridges": 42, "oxygens_on_one_Si": 12, "O_O_bonds": 0}, "structure_from_the_learned_potentials": {"cell_angstrom": [10.5, 10.5, 29.0], "elements": "Si O O Si O O O O O O O O O O Si O O O O Si O Si O Si O O O Si O O Si O Si Si O O O O O Si O O Si Si Si Si Si O O O O O O Si Si O O O Si Si Si Si O O O O O O Si Si O O O O O Hf O O Hf Hf O O O Hf Hf O Hf O Hf O O Hf O O O O O O O O O O Hf Hf O Hf O Hf Hf Hf O O Hf O O O O O O O O Hf O O O O O O Hf O O Hf O Hf Hf O Hf O Hf Hf Hf O O O O O O O Sc O Sc Sc O Sc Bi O O O Bi Sc O Sc O O", "tags": "01100000110010110111111101010010011001101110101111100110110000110000011012222112121222122211122222122121112111112111221112112121122211112221212211111111111111111111", "positions_angstrom": [[5.218, 5.362, 7.986], [1.277, 5.773, 11.873], [8.294, 5.998, 9.838], [4.324, 3.213, 6.097], [1.137, 1.319, 5.913], [6.629, 0.207, 6.116], [0.399, 10.289, 8.067], [4.559, 6.758, 7.427], [2.655, 4.563, 9.931], [3.21, 1.872, 12.328], [2.836, 3.386, 5.456], [2.194, 7.564, 6.643], [0.849, 8.507, 10.111], [7.838, 1.337, 8.233], [1.502, 3.538, 9.32], [6.491, 3.374, 16.349], [4.456, 1.588, 6.226], [8.948, 9.284, 9.581], [6.182, 7.23, 11.181], [7.726, 2.697, 15.462], [5.654, 5.36, 9.554], [4.166, 10.053, 9.338], [3.339, 0.82, 9.842], [6.68, 4.41, 13.378], [0.028, 6.51, 5.495], [1.795, 10.387, 11.682], [10.154, 7.907, 7.648], [0.885, 6.549, 13.264], [5.563, 3.87, 5.221], [4.366, 4.037, 7.52], [2.403, 1.274, 11.074], [4.326, 9.26, 6.275], [7.028, 4.199, 5.923], [9.16, 4.824, 9.06], [2.005, 6.23, 14.426], [3.38, 8.829, 8.639], [7.637, 2.713, 6.131], [4.783, 9.384, 10.683], [7.1, 4.942, 11.915], [1.472, 2.885, 6.192], [3.516, 6.961, 10.842], [9.844, 9.683, 11.99], [4.729, 7.912, 11.393], [0.607, 7.782, 6.325], [2.773, 5.544, 11.242], [0.201, 0.11, 6.446], [0.792, 9.122, 11.623], [6.409, 1.99, 10.477], [9.664, 7.179, 17.0], [9.958, 6.289, 13.89], [8.891, 2.522, 16.543], [1.792, 2.91, 7.783], [9.182, 0.542, 6.134], [6.835, 5.856, 10.592], [7.811, 2.039, 9.672], [9.522, 5.233, 7.544], [8.209, 3.559, 9.339], [1.384, 2.307, 10.383], [10.381, 8.952, 8.88], [7.81, 1.194, 6.631], [5.103, 0.162, 6.668], [3.623, 8.076, 7.214], [0.141, 4.386, 9.551], [8.908, 1.242, 10.585], [5.194, 0.178, 8.275], [0.514, 9.245, 5.611], [6.644, 5.122, 7.218], [0.252, 3.848, 5.719], [9.777, 5.136, 5.957], [8.704, 10.158, 10.945], [3.648, 5.01, 12.509], [8.309, 4.967, 5.235], [8.719, 2.249, 19.291], [5.473, 8.443, 21.954], [5.474, 5.724, 21.77], [1.976, 6.979, 23.351], [1.975, 5.725, 21.77], [7.038, 9.065, 15.922], [9.021, 5.664, 19.698], [5.471, 1.723, 23.343], [7.191, 10.029, 20.075], [3.721, 0.43, 23.708], [0.506, 1.366, 18.734], [7.222, 9.561, 22.24], [0.223, 4.316, 22.257], [1.97, 3.198, 21.961], [3.76, 7.992, 17.563], [7.219, 2.871, 23.777], [8.97, 1.724, 23.346], [8.972, 3.202, 21.964], [5.798, 3.06, 13.188], [6.052, 0.174, 16.155], [5.654, 2.371, 19.539], [7.222, 8.125, 23.773], [1.966, 0.475, 21.756], [8.977, 5.73, 21.776], [8.969, 0.476, 21.757], [1.975, 8.446, 21.953], [5.713, 7.203, 17.765], [0.22, 2.87, 23.779], [5.471, 0.473, 21.756], [7.502, 6.311, 16.071], [3.722, 4.313, 22.25], [2.02, 0.266, 19.518], [0.251, 4.429, 20.012], [5.68, 6.11, 19.618], [3.724, 8.127, 23.772], [1.997, 5.692, 19.573], [7.166, 3.09, 18.388], [2.134, 5.053, 16.282], [7.576, 7.066, 19.35], [3.653, 4.522, 20.217], [5.473, 6.977, 23.352], [6.765, 1.047, 17.794], [3.76, 6.934, 19.404], [5.501, 4.628, 18.257], [7.219, 0.429, 23.712], [3.726, 5.682, 23.724], [3.436, 1.412, 18.769], [4.884, 9.752, 17.688], [2.053, 9.315, 18.054], [3.724, 9.562, 22.236], [7.219, 4.592, 20.158], [4.556, 0.627, 14.809], [7.224, 5.682, 23.73], [0.282, 4.408, 16.26], [8.974, 8.448, 21.962], [0.222, 9.658, 20.088], [9.036, 0.314, 19.55], [5.473, 3.198, 21.958], [0.231, 5.683, 23.733], [1.969, 1.723, 23.344], [0.221, 6.943, 19.722], [5.384, 0.369, 19.442], [7.704, 7.892, 17.339], [3.613, 8.409, 15.496], [0.224, 9.564, 22.238], [0.218, 0.429, 23.713], [8.976, 6.98, 23.358], [0.322, 8.264, 18.276], [7.222, 4.316, 22.255], [1.845, 6.772, 17.662], [3.72, 2.871, 23.773], [0.228, 8.126, 23.772], [7.232, 1.314, 14.811], [3.774, 9.779, 20.18], [5.698, 5.415, 14.226], [2.208, 4.185, 18.131], [5.835, 5.377, 16.387], [4.388, 8.263, 12.964], [3.976, 3.271, 18.767], [9.32, 5.618, 15.656], [9.077, 9.39, 18.079], [4.005, 6.657, 14.262], [3.094, 9.874, 14.163], [3.975, 6.146, 16.245], [8.716, 4.605, 18.05], [7.316, 9.941, 11.685], [5.957, 0.938, 12.236], [10.274, 3.127, 18.018], [3.189, 3.667, 15.346], [3.839, 3.301, 13.572], [7.981, 3.949, 14.33], [1.219, 8.121, 12.817]]}, "structure_after_r2SCAN": {"cell_angstrom": [10.5, 10.5, 29.0], "elements": "Si O O Si O O O O O O O O O O Si O O O O Si O Si O Si O O O Si O O Si O Si Si O O O O O Si O O Si Si Si Si Si O O O O O O Si Si O O O Si Si Si Si O O O O O O Si Si O O O O O Hf O O Hf Hf O O O Hf Hf O Hf O Hf O O Hf O O O O O O O O O O Hf Hf O Hf O Hf Hf Hf O O Hf O O O O O O O O Hf O O O O O O Hf O O Hf O Hf Hf O Hf O Hf Hf Hf O O O O O O O Sc O Sc Sc O Sc Bi O O O Bi Sc O Sc O O", "tags": "01100000110010110111111101010010011001101110101111100110110000110000011012222112121222122211122222122121112111112111221112112121122211112221212211111111111111111111", "positions_angstrom": [[5.218, 5.362, 7.986], [1.428, 5.742, 11.789], [8.342, 6.029, 9.763], [4.324, 3.213, 6.097], [1.137, 1.319, 5.913], [6.629, 0.207, 6.116], [0.399, 10.289, 8.067], [4.559, 6.758, 7.427], [2.751, 4.529, 9.86], [3.272, 1.877, 12.258], [2.836, 3.386, 5.456], [2.194, 7.564, 6.643], [0.881, 8.508, 10.088], [7.838, 1.337, 8.233], [1.54, 3.54, 9.315], [6.79, 3.176, 16.102], [4.456, 1.588, 6.226], [8.959, 9.258, 9.591], [6.245, 7.23, 11.128], [7.975, 2.496, 15.16], [5.686, 5.346, 9.538], [4.165, 10.056, 9.32], [3.305, 0.809, 9.789], [6.872, 4.32, 13.218], [0.028, 6.51, 5.495], [1.856, 10.373, 11.691], [10.154, 7.907, 7.648], [1.049, 6.479, 13.199], [5.563, 3.87, 5.221], [4.366, 4.037, 7.52], [2.418, 1.267, 11.049], [4.326, 9.26, 6.275], [7.028, 4.199, 5.923], [9.216, 4.823, 9.063], [2.215, 6.145, 14.31], [3.38, 8.829, 8.639], [7.637, 2.713, 6.131], [4.843, 9.394, 10.631], [7.242, 4.908, 11.777], [1.472, 2.885, 6.192], [3.596, 6.976, 10.675], [9.916, 9.662, 11.986], [4.786, 7.909, 11.3], [0.607, 7.782, 6.325], [2.905, 5.554, 11.126], [0.201, 0.11, 6.446], [0.858, 9.098, 11.611], [6.472, 1.952, 10.48], [9.942, 6.844, 16.921], [10.151, 6.142, 13.841], [9.2, 2.275, 16.158], [1.792, 2.91, 7.783], [9.182, 0.542, 6.134], [6.898, 5.866, 10.521], [7.861, 2.019, 9.681], [9.522, 5.233, 7.544], [8.309, 3.534, 9.363], [1.39, 2.317, 10.389], [10.381, 8.952, 8.88], [7.81, 1.194, 6.631], [5.103, 0.162, 6.668], [3.623, 8.076, 7.214], [0.216, 4.442, 9.539], [8.961, 1.205, 10.581], [5.194, 0.178, 8.275], [0.514, 9.245, 5.611], [6.644, 5.122, 7.218], [0.252, 3.848, 5.719], [9.777, 5.136, 5.957], [8.755, 10.128, 10.963], [3.85, 5.068, 12.36], [8.309, 4.967, 5.235], [9.043, 1.989, 18.966], [5.816, 8.148, 21.679], [5.817, 5.429, 21.495], [2.319, 6.683, 23.076], [2.318, 5.43, 21.495], [7.379, 8.846, 15.701], [9.371, 5.394, 19.418], [5.814, 1.428, 23.068], [7.524, 9.766, 19.774], [4.064, 0.135, 23.433], [0.819, 1.088, 18.451], [7.565, 9.266, 21.965], [0.566, 4.021, 21.982], [2.313, 2.903, 21.686], [4.063, 7.785, 17.421], [7.562, 2.575, 23.502], [9.313, 1.428, 23.071], [9.316, 2.906, 21.69], [5.942, 3.006, 13.048], [6.358, -0.074, 15.911], [5.963, 2.127, 19.266], [7.565, 7.83, 23.498], [2.309, 0.18, 21.481], [9.32, 5.434, 21.501], [9.312, 0.181, 21.482], [2.318, 8.15, 21.678], [6.022, 7.024, 17.599], [0.563, 2.575, 23.504], [5.814, 0.177, 21.481], [7.768, 6.105, 15.909], [4.066, 4.018, 21.975], [2.35, 0.024, 19.268], [0.566, 4.145, 19.733], [6.015, 5.858, 19.394], [4.067, 7.832, 23.497], [2.323, 5.422, 19.354], [7.467, 2.861, 18.124], [2.399, 4.905, 16.105], [7.913, 6.798, 19.146], [3.983, 4.224, 19.951], [5.816, 6.682, 23.077], [7.079, 0.836, 17.502], [4.076, 6.657, 19.206], [5.82, 4.407, 18.02], [7.562, 0.133, 23.438], [4.069, 5.386, 23.45], [3.749, 1.17, 18.518], [5.211, 9.543, 17.428], [2.352, 9.087, 17.808], [4.067, 9.266, 21.961], [7.575, 4.309, 19.876], [4.793, 0.384, 14.641], [7.567, 5.387, 23.455], [0.61, 4.137, 16.016], [9.317, 8.153, 21.687], [0.558, 9.393, 19.825], [9.378, 0.069, 19.287], [5.816, 2.902, 21.683], [0.574, 5.387, 23.458], [2.312, 1.428, 23.069], [0.551, 6.683, 19.547], [5.719, 0.13, 19.182], [8.007, 7.678, 17.159], [3.814, 8.26, 15.376], [0.568, 9.268, 21.963], [0.561, 0.133, 23.438], [9.319, 6.685, 23.083], [0.638, 8.005, 18.094], [7.565, 4.02, 21.98], [2.138, 6.547, 17.49], [4.064, 2.576, 23.498], [0.571, 7.831, 23.497], [7.416, 1.144, 14.469], [4.11, 9.496, 19.883], [5.923, 5.34, 14.068], [2.523, 3.954, 17.893], [6.088, 5.195, 16.179], [4.416, 8.223, 12.861], [4.292, 3.028, 18.457], [9.549, 5.308, 15.564], [9.419, 9.156, 17.817], [4.222, 6.585, 14.13], [3.17, 9.774, 14.183], [4.248, 6.016, 16.092], [9.043, 4.336, 17.742], [7.385, 9.87, 11.71], [6.031, 0.86, 12.246], [10.581, 2.841, 17.701], [3.527, 3.571, 15.193], [4.005, 3.329, 13.366], [8.2, 3.787, 14.073], [1.307, 8.075, 12.78]]}, "run_times": ["melt and quench of 2 cells with the learned potential PET-MAD, 64 runs (164 atoms): 3,296 to 5,388 s each on 4 vCPUs (AMD EPYC).", "r²SCAN relaxation, 126 runs (164 atoms): 92 to 1,962 s each on 16 vCPUs (AMD EPYC, Intel Xeon).", "HSE06 single point, 4 runs (164 atoms): 405 to 858 s each on 16 vCPUs (AMD EPYC, Intel Xeon)."]}